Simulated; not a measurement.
{"formula": "MoPt6Ga", "space_group": "P4/mmm", "property": "Bader charges", "method": {"name": "r²SCAN, with Bader's analysis of the density", "program": "our DFT code", "known_error": "In our tests on over 100 crystals, our DFT code's and VASP's mean charges of an element differed by 0.01 e in the median, and by about 0.3 e at most, in perchlorates, where our DFT code's match a calculation with all the electrons."}, "notes": ["A Bader charge is not an oxidation state: in a salt it's usually smaller, and in an alloy it also counts how the atoms share the space.", "Our own script averages the atoms' charges, and gives any maximum of the density on a bond between two like atoms of a non-metal or metalloid to those atoms.", "Electrons between the atoms, as in an electride, count as an atom's unless the density has a maximum there.", "The values leave out spin–orbit coupling.", "The remaining notes are on the crystal's structure and ground state.", "r²SCAN can give a metal moments that are too large, or that the real one lacks, and can choose the wrong order."], "values": {"mean_charges_e": {"Mo": 1.29, "Pt": -0.37, "Ga": 0.93}, "mean_basin_volumes_Å3": {"Mo": 12.1, "Pt": 16.4, "Ga": 10.8}}, "structure": {"cell": {"a": 3.925, "c": 7.869}, "sites": [["Mo", "1a", 0, 0, 0], ["Pt", "1c", 0.5, 0.5, 0], ["Pt", "1d", 0.5, 0.5, 0.5], ["Pt", "4i", 0, 0.5, 0.2465], ["Ga", "1b", 0, 0, 0.5]], "relaxed_in": "r²SCAN", "starting_structure": "a calculated one from the Alexandria database"}, "ground_state": {"method": "r²SCAN", "program": "our DFT code", "energy_above_hull_meV_per_atom": 49, "magnetic_order": "ferromagnetic"}, "run_times": {"this_property": ["Our DFT code, r²SCAN single point with Bader charges (8 atoms, 1,024 k-points, spin-polarised): 35 s on 16 vCPUs (AMD EPYC)."]}}